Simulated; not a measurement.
{"material": "amorphous Si₀.₆Ge₀.₄O₂ on monolayer MoS₂", "family": "amorphous insulators on monolayer channels", "design": {"channel": "MoS2", "host": "Si", "guest": "Ge", "share": 0.4, "nitrogen": 0}, "what": "one periodic stack of amorphous Si₀.₆Ge₀.₄O₂ and monolayer MoS₂, with two interfaces", "formula": "Mo12Ge17H8O88S24Si25", "method": "A stack is periodic, with one perfect trigonal prismatic sheet of 12 formula units between the two faces of a film of the insulator. The film was melted and quenched alone by the learned potential PET-MAD, with every mass set to 25 u, and four hydrogens on each face, which extra anions balance (two H₂O in an oxide). Restraints kept it within 21 Å, the anions apart, and each hydrogen on an anion near its face. That potential, with D3's dispersion, laid the sheet on the film and set the stack's height. Then r²SCAN+rVV10 relaxed its atoms for up to about eight steps at Γ, and r²SCAN at one other k-point lined up the sheet and the film's middle by the potentials at their atoms. The insulator's edges are medians over 6 cells of the glass alone, which PET-MAD quenched and r²SCAN relaxed. They are from PBE0 with 1/ε∞ of exact exchange, in one snapshot of PET-MAD's zero-point and 300 K vibrations. The sheet is cut from the 2H crystal, as r²SCAN+rVV10 relaxes that. Its edges are the free sheet's in HSE06, each moved as spin–orbit coupling moves r²SCAN's. The code is our DFT code, but for the crystal, the spin–orbit shifts and the glass's ε∞, which are VASP's.", "check_against_measurements": {"summary": "This method failed its check, against 20 barriers for holes by photoemission on MoS₂ and WS₂ of one or more layers. A change of insulator was 1.31 eV off (root mean square), where 0.5 was allowed and predicting no change gives 1.28. The values were 1.0 eV off, and the worst, one each of TiO₂ and ZnO, 2.5 eV. Three changes of channel on silica were 0.95 eV off, against 0.57. Six conduction edges by internal photoemission were from 0.4 eV too low to 1.4 eV too high. These figures are from before hydrogen was tethered to the anions in the melt. The channel's gap, which the barrier for electrons subtracts, is unchecked, as are the density, the permittivity and the bonds.", "properties": {}}, "caveats": ["The barriers rest on the dipoles of the film's faces, which the potential and the assumed amount of hydrogen set, and the standard errors leave that out. The potential feels no long-range field, and nothing keeps a film unpolarised. So a stack's barriers are for the film's middle, between faces whose own can differ by 2 eV. An insulator that is grown on a sheet may meet it quite differently, and its screening of the sheet's gap isn't included.", "A stack has a gap if r²SCAN gives it over 0.3 eV at its one k-point. The others are averaged in, and the mean is unsound if they are the majority.", "By our own rule, a cell is partly crystallised if its cations' strongest Bragg peak is over half a perfect crystal's. Glassy ones have 0.15 to 0.4 of it, and some lie between.", "The hybrid's gaps of these glasses can miss those of real films by about 2 eV either way. Silica's is 9.9 eV against a measured 8.9 (Afanas'ev and Stesmans, 2000).", "The quick quench leaves defects in some films, such as molecules of water, or silicon with under four anions."], "against_photoemission": "This very pair wasn't compared. In the check's SiO₂ on monolayer MoS₂, the insulator's conduction edge over the channel's valence edge is 1.41 eV above one group's measured value. In the check's SiO₂ on multilayer MoS₂, the insulator's conduction edge over the channel's valence edge is 0.97 eV above one group's measured value. This design may miss by another amount.", "this_stack": {"electron_barrier_ev": 2.116, "hole_barrier_ev": 4.338, "r2scan_gap_at_one_k_point_ev": 1.162}, "mean_of_all_stacks": {"electron_barrier_ev": 2.723, "hole_barrier_ev": 3.731, "percent_with_a_gap": 62.5}, "partly_crystallised": false, "strongest_bragg_peak_of_the_cations": 0.221, "closest_pair_across_without_hydrogen": {"atoms": "S–O", "angstrom": 2.93}, "hydrogens_on_no_anion": 0, "oxygens_with_two_or_more_hydrogens": 2, "silicons_with_under_four_anions": 0, "quench_ps": 13.8, "structure_from_learned_potential": {"lattice_angstrom": [[11.0, 0.0, 0.0], [-5.5, 9.526, 0.0], [0.0, 0.0, 27.511]], "sites_fractional": [["Mo", 0.1859, 0.6938, 0.0527], ["S", 0.856, 0.3606, 0.9969], ["S", 0.854, 0.3612, 0.1088], ["Mo", 0.3523, 0.0269, 0.053], ["S", 0.0194, 0.6935, 0.9959], ["S", 0.0197, 0.6956, 0.1088], ["Mo", 0.1859, 0.1936, 0.0528], ["S", 0.8521, 0.8598, 0.9959], ["S", 0.854, 0.862, 0.1091], ["Mo", 0.3528, 0.5279, 0.0534], ["S", 0.0202, 0.1941, 0.9961], ["S", 0.0191, 0.1928, 0.1092], ["Mo", 0.5199, 0.8608, 0.0527], ["S", 0.1871, 0.5273, 0.9966], ["S", 0.1861, 0.5281, 0.1097], ["Mo", 0.5195, 0.3611, 0.0535], ["S", 0.1859, 0.0268, 0.9963], ["S", 0.1851, 0.0265, 0.1093], ["Mo", 0.6863, 0.6945, 0.0532], ["S", 0.3534, 0.3621, 0.997], ["S", 0.3522, 0.3608, 0.1098], ["Mo", 0.8534, 0.0271, 0.0523], ["S", 0.519, 0.6933, 0.9966], ["S", 0.5196, 0.6953, 0.1096], ["Mo", 0.6876, 0.1941, 0.0527], ["S", 0.3529, 0.8609, 0.9963], ["S", 0.3529, 0.8609, 0.1093], ["Mo", 0.8536, 0.5275, 0.0526], ["S", 0.5196, 0.1948, 0.9972], ["S", 0.5201, 0.1939, 0.1095], ["Mo", 0.0189, 0.8605, 0.0523], ["S", 0.6853, 0.5273, 0.9969], ["S", 0.6873, 0.528, 0.1098], ["Mo", 0.0211, 0.3603, 0.0531], ["S", 0.6867, 0.0275, 0.9959], ["S", 0.6878, 0.0284, 0.1089], ["Si", 0.7123, 0.3604, 0.4602], ["Si", 0.3276, 0.9777, 0.7658], ["Si", 0.7253, 0.4568, 0.8625], ["O", 0.1628, 0.8656, 0.7621], ["Si", 0.5127, 0.3674, 0.7047], ["O", 0.8705, 0.404, 0.3005], ["O", 0.6189, 0.8435, 0.7545], ["O", 0.6271, 0.2477, 0.5854], ["O", 0.3156, 0.0171, 0.3152], ["O", 0.784, 0.9432, 0.3721], ["O", 0.1637, 0.9607, 0.4759], ["Ge", 0.566, 0.4071, 0.2931], ["Ge", 0.6742, 0.0097, 0.3884], ["Ge", 0.9518, 0.0029, 0.5536], ["O", 0.9127, 0.2894, 0.8451], ["O", 0.9363, 0.9119, 0.8581], ["O", 0.6627, 0.9428, 0.2204], ["O", 0.9006, 0.9089, 0.7181], ["O", 0.9276, 0.993, 0.616], ["O", 0.3115, 0.2506, 0.3667], ["O", 0.9087, 0.3424, 0.7502], ["O", 0.6228, 0.5432, 0.3401], ["O", 0.1622, 0.0133, 0.6648], ["Si", 0.0059, 0.5788, 0.4264], ["Si", 0.2156, 0.5253, 0.3756], ["O", 0.5696, 0.7529, 0.2938], ["Si", 0.2418, 0.1089, 0.5046], ["O", 0.3929, 0.0632, 0.4081], ["O", 0.3437, 0.1871, 0.9015], ["O", 0.5684, 0.366, 0.8367], ["O", 0.4278, 0.2471, 0.6628], ["O", 0.012, 0.9065, 0.3445], ["O", 0.0735, 0.1831, 0.8686], ["O", 0.7215, 0.2331, 0.4973], ["O", 0.8754, 0.0529, 0.7961], ["Si", 0.5476, 0.2476, 0.7957], ["O", 0.0966, 0.7578, 0.2879], ["O", 0.6813, 0.7259, 0.822], ["Ge", 0.7346, 0.2565, 0.3298], ["O", 0.9612, 0.547, 0.2067], ["Ge", 0.7737, 0.1185, 0.2368], ["O", 0.7762, 0.6163, 0.8801], ["Si", 0.9928, 0.0677, 0.2672], ["Si", 0.4507, 0.9161, 0.8525], ["O", 0.8435, 0.0621, 0.5272], ["O", 0.9507, 0.157, 0.2297], ["Ge", 0.1361, 0.9312, 0.2987], ["Si", 0.8313, 0.3188, 0.8019], ["Ge", 0.0892, 0.3409, 0.8465], ["O", 0.3717, 0.0085, 0.6181], ["Si", 0.8259, 0.5891, 0.6808], ["O", 0.9316, 0.7257, 0.8061], ["O", 0.3082, 0.7755, 0.8709], ["O", 0.6897, 0.7199, 0.2131], ["O", 0.9553, 0.3266, 0.6449], ["O", 0.0463, 0.1002, 0.4043], ["Ge", 0.992, 0.8227, 0.4772], ["O", 0.9133, 0.8373, 0.5306], ["O", 0.1446, 0.3588, 0.3789], ["O", 0.6356, 0.966, 0.4502], ["Ge", 0.4793, 0.0869, 0.5696], ["O", 0.5143, 0.9512, 0.3571], ["O", 0.3802, 0.0219, 0.711], ["O", 0.6508, 0.5199, 0.69], ["Si", 0.2533, 0.6422, 0.8334], ["O", 0.9852, 0.6305, 0.3732], ["O", 0.1358, 0.1087, 0.7875], ["Si", 0.5674, 0.7746, 0.8084], ["O", 0.0879, 0.2354, 0.7055], ["O", 0.7199, 0.3681, 0.9101], ["O", 0.384, 0.1255, 0.7965], ["Si", 0.8305, 0.7481, 0.8417], ["O", 0.3068, 0.2354, 0.4645], ["O", 0.7323, 0.1157, 0.2984], ["Si", 0.1483, 0.2201, 0.3658], ["O", 0.8312, 0.4732, 0.6471], ["O", 0.5836, 0.2725, 0.3236], ["O", 0.3827, 0.1242, 0.5288], ["O", 0.1803, 0.3816, 0.7914], ["O", 0.5813, 0.3303, 0.427], ["O", 0.0119, 0.6768, 0.471], ["O", 0.8429, 0.926, 0.277], ["O", 0.4868, 0.0499, 0.8862], ["O", 0.112, 0.6093, 0.6268], ["Si", 0.7494, 0.3464, 0.5485], ["O", 0.1017, 0.0133, 0.2501], ["Si", 0.0389, 0.7043, 0.7724], ["O", 0.7152, 0.4405, 0.5107], ["O", 0.146, 0.5621, 0.4225], ["O", 0.5484, 0.9854, 0.5452], ["Si", 0.6889, 0.8296, 0.2518], ["O", 0.6977, 0.4752, 0.2459], ["Ge", 0.9392, 0.2572, 0.7012], ["O", 0.6646, 0.1985, 0.8046], ["Si", 0.331, 0.0739, 0.6639], ["O", 0.0745, 0.1702, 0.3127], ["O", 0.1634, 0.5717, 0.3268], ["O", 0.8303, 0.4601, 0.8199], ["Ge", 0.3999, 0.2233, 0.4154], ["O", 0.4386, 0.2444, 0.2413], ["O", 0.1843, 0.5077, 0.8714], ["O", 0.1286, 0.6345, 0.7973], ["O", 0.8894, 0.7348, 0.6495], ["Ge", 0.6909, 0.0513, 0.5052], ["O", 0.2447, 0.8075, 0.3703], ["O", 0.8898, 0.8308, 0.4301], ["Si", 0.9292, 0.9426, 0.3865], ["O", 0.3817, 0.3668, 0.7351], ["Si", 0.1182, 0.6888, 0.3369], ["O", 0.9055, 0.4155, 0.5663], ["O", 0.13, 0.1218, 0.5399], ["O", 0.3984, 0.6579, 0.8081], ["O", 0.4265, 0.446, 0.281], ["O", 0.9374, 0.6236, 0.7263], ["O", 0.7475, 0.2515, 0.2124], ["Ge", 0.7918, 0.9686, 0.7411], ["O", 0.5877, 0.3126, 0.7422], ["Ge", 0.4957, 0.5903, 0.3235], ["O", 0.5823, 0.8879, 0.8503], ["Si", 0.005, 0.0577, 0.8266], ["O", 0.8599, 0.4318, 0.4332], ["O", 0.386, 0.5921, 0.3701], ["Ge", 0.2045, 0.269, 0.7533], ["O", 0.789, 0.0895, 0.7016], ["Ge", 0.8231, 0.4221, 0.2405], ["Ge", 0.9774, 0.914, 0.6617], ["Si", 0.9691, 0.4725, 0.6228], ["O", 0.7483, 0.1958, 0.3875], ["Si", 0.3728, 0.964, 0.3619], ["O", 0.4127, 0.9167, 0.7947], ["H", 0.7038, 0.6436, 0.2233], ["H", 0.3897, 0.282, 0.2229], ["H", 0.0289, 0.5189, 0.1984], ["H", 0.4922, 0.2238, 0.2181], ["H", 0.2506, 0.1692, 0.8935], ["H", 0.4148, 0.0761, 0.8925], ["H", 0.4063, 0.2617, 0.8797], ["H", 0.6721, 0.2672, 0.9061]]}, "structure_after_r2scan": {"lattice_angstrom": [[11.0, 0.0, 0.0], [-5.5, 9.526, 0.0], [0.0, 0.0, 27.511]], "sites_fractional": [["Mo", 0.2068, 0.7225, 0.0556], ["S", 0.8758, 0.3894, 0.9987], ["S", 0.8742, 0.3892, 0.1111], ["Mo", 0.3728, 0.0549, 0.0559], ["S", 0.0406, 0.723, 0.9985], ["S", 0.0399, 0.7226, 0.1121], ["Mo", 0.2073, 0.2223, 0.0555], ["S", 0.873, 0.8883, 0.9987], ["S", 0.8734, 0.8899, 0.1124], ["Mo", 0.374, 0.5562, 0.0559], ["S", 0.0413, 0.2227, 0.9983], ["S", 0.0407, 0.2223, 0.112], ["Mo", 0.5402, 0.8892, 0.0555], ["S", 0.208, 0.5565, 0.9988], ["S", 0.2065, 0.5558, 0.1125], ["Mo", 0.5404, 0.3891, 0.0557], ["S", 0.2059, 0.0544, 0.9992], ["S", 0.2064, 0.0555, 0.1126], ["Mo", 0.7066, 0.7225, 0.0559], ["S", 0.3741, 0.3898, 0.999], ["S", 0.3737, 0.3889, 0.1126], ["Mo", 0.8741, 0.056, 0.0551], ["S", 0.5402, 0.7222, 0.9988], ["S", 0.5402, 0.7232, 0.1124], ["Mo", 0.7072, 0.2226, 0.0552], ["S", 0.3732, 0.8889, 0.9989], ["S", 0.3736, 0.8885, 0.1125], ["Mo", 0.874, 0.5561, 0.0551], ["S", 0.5386, 0.2212, 0.9994], ["S", 0.5406, 0.2222, 0.1125], ["Mo", 0.0396, 0.8889, 0.0557], ["S", 0.7063, 0.5559, 0.999], ["S", 0.7078, 0.5557, 0.1124], ["Mo", 0.0415, 0.3892, 0.0553], ["S", 0.7069, 0.0557, 0.9983], ["S", 0.7081, 0.057, 0.1117], ["Si", 0.7081, 0.3504, 0.4605], ["Si", 0.3208, 0.9698, 0.7648], ["Si", 0.7193, 0.4499, 0.8618], ["O", 0.1562, 0.857, 0.761], ["Si", 0.5052, 0.3576, 0.7036], ["O", 0.865, 0.3969, 0.3016], ["O", 0.6121, 0.8407, 0.7533], ["O", 0.6185, 0.2358, 0.5849], ["O", 0.3114, 0.0084, 0.3148], ["O", 0.7811, 0.9376, 0.3715], ["O", 0.1566, 0.9529, 0.4731], ["Ge", 0.5614, 0.3994, 0.2921], ["Ge", 0.6698, 0.0019, 0.3877], ["Ge", 0.9486, 0.9955, 0.5531], ["O", 0.907, 0.2831, 0.8444], ["O", 0.9284, 0.9042, 0.8561], ["O", 0.6593, 0.935, 0.22], ["O", 0.8915, 0.9017, 0.7172], ["O", 0.9228, 0.9855, 0.6153], ["O", 0.3078, 0.2423, 0.3665], ["O", 0.9032, 0.3356, 0.7497], ["O", 0.619, 0.5359, 0.3393], ["O", 0.1548, 0.0051, 0.6648], ["Si", 0.0013, 0.5694, 0.4268], ["Si", 0.2121, 0.5177, 0.3756], ["O", 0.566, 0.7458, 0.2935], ["Si", 0.2379, 0.0987, 0.5033], ["O", 0.3906, 0.0552, 0.4075], ["O", 0.3412, 0.1844, 0.9016], ["O", 0.5625, 0.3575, 0.8359], ["O", 0.4212, 0.2371, 0.6614], ["O", 0.009, 0.8992, 0.3449], ["O", 0.0673, 0.1758, 0.8671], ["O", 0.7153, 0.2228, 0.4971], ["O", 0.8701, 0.0491, 0.7945], ["Si", 0.5411, 0.2391, 0.7949], ["O", 0.09, 0.749, 0.2884], ["O", 0.6747, 0.7195, 0.8192], ["Ge", 0.727, 0.2476, 0.329], ["O", 0.9682, 0.548, 0.2115], ["Ge", 0.7701, 0.1116, 0.2356], ["O", 0.7682, 0.6098, 0.8781], ["Si", 0.9885, 0.0599, 0.2671], ["Si", 0.444, 0.9095, 0.8518], ["O", 0.8424, 0.0568, 0.5261], ["O", 0.9471, 0.1497, 0.23], ["Ge", 0.1317, 0.9228, 0.2988], ["Si", 0.8248, 0.3112, 0.8013], ["Ge", 0.0832, 0.3336, 0.8451], ["O", 0.3607, 0.9977, 0.6167], ["Si", 0.818, 0.58, 0.6796], ["O", 0.9244, 0.7186, 0.8041], ["O", 0.3013, 0.7686, 0.8698], ["O", 0.6873, 0.7124, 0.2132], ["O", 0.96, 0.3311, 0.6452], ["O", 0.0423, 0.0925, 0.4044], ["Ge", 0.9858, 0.8139, 0.4766], ["O", 0.908, 0.8298, 0.5299], ["O", 0.1426, 0.3514, 0.379], ["O", 0.6334, 0.9584, 0.4496], ["Ge", 0.4722, 0.0741, 0.5689], ["O", 0.509, 0.9407, 0.3569], ["O", 0.3736, 0.0129, 0.7099], ["O", 0.643, 0.5105, 0.6892], ["Si", 0.2468, 0.6353, 0.8324], ["O", 0.98, 0.6211, 0.3737], ["O", 0.1282, 0.0989, 0.7861], ["Si", 0.5607, 0.7692, 0.807], ["O", 0.079, 0.224, 0.7046], ["O", 0.7172, 0.3659, 0.9101], ["O", 0.3769, 0.1178, 0.7953], ["Si", 0.823, 0.7407, 0.8396], ["O", 0.3048, 0.2272, 0.464], ["O", 0.7242, 0.1077, 0.2971], ["Si", 0.1446, 0.212, 0.3658], ["O", 0.8216, 0.4641, 0.6452], ["O", 0.5762, 0.2641, 0.3234], ["O", 0.3784, 0.1088, 0.526], ["O", 0.1738, 0.373, 0.7898], ["O", 0.5789, 0.3213, 0.4264], ["O", 0.0056, 0.668, 0.471], ["O", 0.839, 0.9182, 0.2772], ["O", 0.4804, 0.044, 0.885], ["O", 0.1017, 0.6148, 0.6231], ["Si", 0.7425, 0.3369, 0.5491], ["O", 0.0978, 0.0058, 0.2505], ["Si", 0.0318, 0.6955, 0.771], ["O", 0.7083, 0.4299, 0.5108], ["O", 0.142, 0.554, 0.4226], ["O", 0.5455, 0.9758, 0.5451], ["Si", 0.6856, 0.8222, 0.2515], ["O", 0.6956, 0.4683, 0.246], ["Ge", 0.9352, 0.2535, 0.7003], ["O", 0.6583, 0.1904, 0.8036], ["Si", 0.3235, 0.0644, 0.663], ["O", 0.0703, 0.1624, 0.3128], ["O", 0.1581, 0.5628, 0.327], ["O", 0.8238, 0.4526, 0.819], ["Ge", 0.3974, 0.2151, 0.4147], ["O", 0.4354, 0.2407, 0.2396], ["O", 0.1789, 0.5003, 0.87], ["O", 0.1209, 0.6259, 0.7964], ["O", 0.8796, 0.7267, 0.6489], ["Ge", 0.6871, 0.0422, 0.505], ["O", 0.2393, 0.7991, 0.3702], ["O", 0.8832, 0.8221, 0.4297], ["Si", 0.9251, 0.9351, 0.3863], ["O", 0.373, 0.3552, 0.7335], ["Si", 0.1123, 0.6796, 0.337], ["O", 0.8989, 0.4042, 0.5657], ["O", 0.1274, 0.1113, 0.5394], ["O", 0.392, 0.6517, 0.8068], ["O", 0.4213, 0.4386, 0.2811], ["O", 0.93, 0.6139, 0.7249], ["O", 0.7508, 0.2493, 0.2117], ["Ge", 0.7851, 0.965, 0.7398], ["O", 0.5802, 0.3031, 0.7411], ["Ge", 0.4921, 0.5835, 0.3232], ["O", 0.5757, 0.8813, 0.8493], ["Si", 0.998, 0.0506, 0.8253], ["O", 0.8568, 0.4217, 0.4341], ["O", 0.3824, 0.5857, 0.3697], ["Ge", 0.1965, 0.2589, 0.7521], ["O", 0.7837, 0.0858, 0.6997], ["Ge", 0.8233, 0.4173, 0.2409], ["Ge", 0.9701, 0.9055, 0.6616], ["Si", 0.9661, 0.4726, 0.6215], ["O", 0.742, 0.1873, 0.3866], ["Si", 0.3683, 0.9549, 0.3613], ["O", 0.4067, 0.9101, 0.7939], ["H", 0.7028, 0.6365, 0.2228], ["H", 0.3755, 0.2725, 0.2254], ["H", 0.0127, 0.5113, 0.1905], ["H", 0.487, 0.2296, 0.213], ["H", 0.2471, 0.1666, 0.8953], ["H", 0.409, 0.0706, 0.8922], ["H", 0.4012, 0.2592, 0.8794], ["H", 0.6677, 0.2646, 0.9076]]}, "definitions": "The barrier for holes is the channel's valence edge less the insulator's, and that for electrons is the insulator's conduction edge less the channel's. By our own rule, the glass's valence edge passes over one filled level for every 20 anions, which in oxides usually puts it 0.2 to 0.7 eV under the highest, and with nitrogen can put it further. Its conduction edge passes over up to as many empty levels that are spread over fewer than ten atoms.", "run_times": ["r²SCAN and HSE06 on the channel in our DFT code, 2 runs (3 to 12 atoms): 8 to 30 s each on 16 vCPUs (AMD EPYC, Intel Xeon).", "melt, quench and vibrations of the glass with PET-MAD, 6 runs (114 atoms): 1,279 to 2,424 s each on 4 vCPUs (AMD EPYC, Intel Xeon).", "r²SCAN relaxation of the glass in our DFT code, 6 runs (114 atoms): 92 to 279 s each on 16 vCPUs (AMD EPYC, Intel Xeon).", "levels of the glass in our DFT code, once with HSE06 and twice with dielectric-dependent PBE0, 6 runs (114 atoms): 265 to 495 s each on 16 vCPUs (AMD EPYC, Intel Xeon).", "melt and quench of the film with PET-MAD, 16 runs (138 atoms): 881 to 2,428 s each on 4 vCPUs (AMD EPYC, Intel Xeon).", "relaxation of the sheet on the film with PET-MAD and D3, 16 runs (174 atoms): 375 to 649 s each on 4 vCPUs (AMD EPYC, Intel Xeon).", "r²SCAN+rVV10 relaxation of the stack in our DFT code, 16 runs (174 atoms): 62 to 186 s each on 16 vCPUs (AMD EPYC, Intel Xeon)."]}